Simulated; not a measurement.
{"material": "amorphous Ti₀.₇Ta₀.₃O₁.₅₆N₀.₃₉ on GaN", "family": "amorphous insulators on GaN and silicon carbide", "design": {"channel": "GaN", "host": "Ti", "guest": "Ta", "share": 0.3, "nitrogen": 0.2}, "what": "one periodic stack of amorphous Ti₀.₇Ta₀.₃O₁.₅₆N₀.₃₉ and GaN(0001), with two interfaces", "formula": "Ga120Ta11Ti26H18N135O66", "method": "Quenched from the melt with the learned potential PET-MAD, and partly relaxed in r²SCAN with the channel's inner planes held. The barriers use this stack's line-up, HSE06 edges for the channel, and dielectric-dependent PBE0 edges for the vibrating glass. The channel is two mirrored halves, whose backs are capped with hydrogen and face each other across a gap.", "check_against_measurements": {"summary": "Barriers for holes were compared with 18 photoemission values from three groups, mostly of simple oxides on GaN. A change of insulator within one group's values was 0.63 eV off, against 1.03 eV for predicting no change, but among the metal oxides alone it was hardly better than predicting no change. Barriers for electrons failed the same check (1.6 eV off, no better than no change), and oxynitrides, the interface's own dipole and the other properties are unchecked.", "properties": {"barrier for holes": {"bar": "missed, with an error in a change of 0.63 eV, where 0.5 was allowed and predicting no change gives 1.03", "least_change_taken_as_resolved": "0.65 eV"}}, "failed": {"barrier for electrons": "an error in a change of 1.63 eV, against a bar of 0.50 and 1.60 for predicting no change"}}, "known_limit": "Against 12 measured cases on GaN and SiC, ten of this method's conduction edges were within about 0.8 eV, as often high as low. MgO's was about 3 eV too low, and that of an oxide of Al and Ti 1.5 eV too high. So a change in the barrier for electrons between insulators was no better than predicting none.", "caveats": ["By our own rule, a cell is partly crystallised if its cations' strongest Bragg peak is over half a perfect crystal's. Glassy ones have 0.15 to 0.4 of it, and some lie between.", "The hybrid's gaps of these glasses can miss those of real films by about 2 eV either way. Silica's is 9.9 eV against a measured 8.9 (Afanas'ev and Stesmans, 2000), and MgO's barriers on GaN are 2.3 eV for holes and 0.1 for electrons, against a measured 1.2 and 2.8 (Supardan and colleagues, 2019)."], "against_photoemission": "This very pair wasn't compared. In the check's TiO₂ on GaN, the insulator's conduction edge over the channel's valence edge is 0.53 eV above one group's measured value, and the barrier for holes is 0.34 eV above one group's measured value. Nitrogen moves the valence edge, and this design may miss by another amount.", "quench_ps": 13.8, "partly_crystallised": false, "strongest_bragg_peak_of_the_cations": 0.263, "barriers_ev": {"electrons": 0.457, "holes": 0.156}, "r2scan_gap_at_one_k_point_ev": 2.144, "largest_force_left_ev_angstrom": 0.078, "structure_from_learned_potential": {"lattice_angstrom": [[9.567, 5.524, 0.0], [-9.567, 5.524, 0.0], [0.0, 0.0, 46.248]], "sites_fractional": [["Ga", 0.997, 0.5025, 0.6056], ["Ga", 0.1651, 0.8349, 0.6049], ["Ga", 0.002, 0.0006, 0.608], ["Ga", 0.1586, 0.3351, 0.6083], ["Ga", 0.3322, 0.6681, 0.6075], ["Ga", 0.3335, 0.1724, 0.6057], ["Ga", 0.5042, 0.5029, 0.602], ["Ga", 0.6636, 0.8316, 0.607], ["Ga", 0.4993, 0.0015, 0.6069], ["Ga", 0.6647, 0.3347, 0.606], ["Ga", 0.8342, 0.6713, 0.607], ["Ga", 0.8306, 0.1714, 0.6089], ["N", 0.167, 0.6678, 0.5921], ["N", 0.3335, 0.0043, 0.5935], ["N", 0.1652, 0.1714, 0.593], ["N", 0.3299, 0.499, 0.5935], ["N", 0.4978, 0.8349, 0.593], ["N", 0.4997, 0.3334, 0.5911], ["N", 0.671, 0.6721, 0.5911], ["N", 0.8327, 0.0032, 0.5957], ["N", 0.666, 0.1678, 0.5929], ["N", 0.8303, 0.5025, 0.5931], ["N", 1.0, 0.8362, 0.5917], ["N", 0.9949, 0.3338, 0.5927], ["Ga", 0.167, 0.6666, 0.5503], ["Ga", 0.3338, 0.0007, 0.5507], ["Ga", 0.1662, 0.1674, 0.5509], ["Ga", 0.3315, 0.4994, 0.5507], ["Ga", 0.4997, 0.8334, 0.5508], ["Ga", 0.5001, 0.3326, 0.5495], ["Ga", 0.6686, 0.6684, 0.5497], ["Ga", 0.8336, 0.0009, 0.5518], ["Ga", 0.6672, 0.1668, 0.5508], ["Ga", 0.8329, 0.5007, 0.5507], ["Ga", 0.9997, 0.8338, 0.5502], ["Ga", 0.9992, 0.3328, 0.5507], ["N", 0.0, 0.5, 0.5367], ["N", 0.1667, 0.8333, 0.5367], ["N", 0.0, 0.0, 0.5367], ["N", 0.1667, 0.3333, 0.5367], ["N", 0.3333, 0.6667, 0.5367], ["N", 0.3333, 0.1667, 0.5367], ["N", 0.5, 0.5, 0.5367], ["N", 0.6667, 0.8333, 0.5367], ["N", 0.5, 0.0, 0.5367], ["N", 0.6667, 0.3333, 0.5367], ["N", 0.8333, 0.6667, 0.5367], ["N", 0.8333, 0.1667, 0.5367], ["Ga", 0.0, 0.5, 0.4944], ["Ga", 0.1667, 0.8333, 0.4944], ["Ga", 0.0, 0.0, 0.4944], ["Ga", 0.1667, 0.3333, 0.4944], ["Ga", 0.3333, 0.6667, 0.4944], ["Ga", 0.3333, 0.1667, 0.4944], ["Ga", 0.5, 0.5, 0.4944], ["Ga", 0.6667, 0.8333, 0.4944], ["Ga", 0.5, 0.0, 0.4944], ["Ga", 0.6667, 0.3333, 0.4944], ["Ga", 0.8333, 0.6667, 0.4944], ["Ga", 0.8333, 0.1667, 0.4944], ["N", 0.1667, 0.6667, 0.4805], ["N", 0.3333, 1.0, 0.4805], ["N", 0.1667, 0.1667, 0.4805], ["N", 0.3333, 0.5, 0.4805], ["N", 0.5, 0.8333, 0.4805], ["N", 0.5, 0.3333, 0.4805], ["N", 0.6667, 0.6667, 0.4805], ["N", 0.8333, 1.0, 0.4805], ["N", 0.6667, 0.1667, 0.4805], ["N", 0.8333, 0.5, 0.4805], ["N", 0.0, 0.8333, 0.4805], ["N", 1.0, 0.3333, 0.4805], ["Ga", 0.1667, 0.6667, 0.4382], ["Ga", 0.3333, 1.0, 0.4382], ["Ga", 0.1667, 0.1667, 0.4382], ["Ga", 0.3333, 0.5, 0.4382], ["Ga", 0.5, 0.8333, 0.4382], ["Ga", 0.5, 0.3333, 0.4382], ["Ga", 0.6667, 0.6667, 0.4382], ["Ga", 0.8333, 1.0, 0.4382], ["Ga", 0.6667, 0.1667, 0.4382], ["Ga", 0.8333, 0.5, 0.4382], ["Ga", 0.0, 0.8333, 0.4382], ["Ga", 1.0, 0.3333, 0.4382], ["N", 0.0, 0.5, 0.4244], ["N", 0.1667, 0.8333, 0.4244], ["N", 0.0, 0.0, 0.4244], ["N", 0.1667, 0.3333, 0.4244], ["N", 0.3333, 0.6667, 0.4244], ["N", 0.3333, 0.1667, 0.4244], ["N", 0.5, 0.5, 0.4244], ["N", 0.6667, 0.8333, 0.4244], ["N", 0.5, 0.0, 0.4244], ["N", 0.6667, 0.3333, 0.4244], ["N", 0.8333, 0.6667, 0.4244], ["N", 0.8333, 0.1667, 0.4244], ["Ga", 0.0, 0.5, 0.3821], ["Ga", 0.1667, 0.8333, 0.3821], ["Ga", 0.0, 0.0, 0.3821], ["Ga", 0.1667, 0.3333, 0.3821], ["Ga", 0.3333, 0.6667, 0.3821], ["Ga", 0.3333, 0.1667, 0.3821], ["Ga", 0.5, 0.5, 0.3821], ["Ga", 0.6667, 0.8333, 0.3821], ["Ga", 0.5, 0.0, 0.3821], ["Ga", 0.6667, 0.3333, 0.3821], ["Ga", 0.8333, 0.6667, 0.3821], ["Ga", 0.8333, 0.1667, 0.3821], ["N", 0.1667, 0.6667, 0.3682], ["N", 0.3333, 1.0, 0.3682], ["N", 0.1667, 0.1667, 0.3682], ["N", 0.3333, 0.5, 0.3682], ["N", 0.5, 0.8333, 0.3682], ["N", 0.5, 0.3333, 0.3682], ["N", 0.6667, 0.6667, 0.3682], ["N", 0.8333, 1.0, 0.3682], ["N", 0.6667, 0.1667, 0.3682], ["N", 0.8333, 0.5, 0.3682], ["N", 0.0, 0.8333, 0.3682], ["N", 1.0, 0.3333, 0.3682], ["H", 0.3333, 1.0, 0.3462], ["H", 0.1667, 0.1667, 0.3462], ["H", 0.3333, 0.5, 0.3462], ["H", 0.5, 0.8333, 0.3462], ["H", 0.6667, 0.6667, 0.3462], ["H", 0.6667, 0.1667, 0.3462], ["H", 0.8333, 0.5, 0.3462], ["H", 0.0, 0.8333, 0.3462], ["H", 1.0, 0.3333, 0.3462], ["Ga", 0.0024, 0.5041, 0.9997], ["Ga", 0.1725, 0.8375, 0.0006], ["Ga", 0.0053, 0.0054, 0.9995], ["Ga", 0.1677, 0.3401, 0.9965], ["Ga", 0.3382, 0.6708, 0.9991], ["Ga", 0.3377, 0.1713, 0.001], ["Ga", 0.5053, 0.5059, 0.0016], ["Ga", 0.6708, 0.8389, 0.0004], ["Ga", 0.5028, 0.0045, 0.0013], ["Ga", 0.6691, 0.3386, 0.9996], ["Ga", 0.8393, 0.6709, 0.0025], ["Ga", 0.8321, 0.171, 0.0038], ["N", 0.1702, 0.6687, 0.0136], ["N", 0.3349, 0.0023, 0.0147], ["N", 0.1699, 0.1749, 0.0124], ["N", 0.3348, 0.5019, 0.0129], ["N", 0.5031, 0.8363, 0.0143], ["N", 0.503, 0.3392, 0.0147], ["N", 0.6731, 0.6741, 0.0147], ["N", 0.8377, 0.004, 0.0139], ["N", 0.6654, 0.172, 0.0154], ["N", 0.837, 0.5019, 0.0146], ["N", 0.0063, 0.8395, 0.0138], ["N", 0.0032, 0.3385, 0.0138], ["Ga", 0.1672, 0.6667, 0.0559], ["Ga", 0.3335, 0.0001, 0.0565], ["Ga", 0.1673, 0.1686, 0.0553], ["Ga", 0.3329, 0.4997, 0.0555], ["Ga", 0.5001, 0.8333, 0.0562], ["Ga", 0.5007, 0.3341, 0.0564], ["Ga", 0.6674, 0.6677, 0.0567], ["Ga", 0.834, 0.9998, 0.0563], ["Ga", 0.6658, 0.1676, 0.0569], ["Ga", 0.8337, 0.4993, 0.0564], ["Ga", 0.0014, 0.8346, 0.0562], ["Ga", 0.0018, 0.335, 0.0561], ["N", 0.0, 0.5, 0.07], ["N", 0.1667, 0.8333, 0.07], ["N", 0.0, 0.0, 0.07], ["N", 0.1667, 0.3333, 0.07], ["N", 0.3333, 0.6667, 0.07], ["N", 0.3333, 0.1667, 0.07], ["N", 0.5, 0.5, 0.07], ["N", 0.6667, 0.8333, 0.07], ["N", 0.5, 0.0, 0.07], ["N", 0.6667, 0.3333, 0.07], ["N", 0.8333, 0.6667, 0.07], ["N", 0.8333, 0.1667, 0.07], ["Ga", 0.0, 0.5, 0.1123], ["Ga", 0.1667, 0.8333, 0.1123], ["Ga", 0.0, 0.0, 0.1123], ["Ga", 0.1667, 0.3333, 0.1123], ["Ga", 0.3333, 0.6667, 0.1123], ["Ga", 0.3333, 0.1667, 0.1123], ["Ga", 0.5, 0.5, 0.1123], ["Ga", 0.6667, 0.8333, 0.1123], ["Ga", 0.5, 0.0, 0.1123], ["Ga", 0.6667, 0.3333, 0.1123], ["Ga", 0.8333, 0.6667, 0.1123], ["Ga", 0.8333, 0.1667, 0.1123], ["N", 0.1667, 0.6667, 0.1262], ["N", 0.3333, 1.0, 0.1262], ["N", 0.1667, 0.1667, 0.1262], ["N", 0.3333, 0.5, 0.1262], ["N", 0.5, 0.8333, 0.1262], ["N", 0.5, 0.3333, 0.1262], ["N", 0.6667, 0.6667, 0.1262], ["N", 0.8333, 1.0, 0.1262], ["N", 0.6667, 0.1667, 0.1262], ["N", 0.8333, 0.5, 0.1262], ["N", 0.0, 0.8333, 0.1262], ["N", 1.0, 0.3333, 0.1262], ["Ga", 0.1667, 0.6667, 0.1685], ["Ga", 0.3333, 1.0, 0.1685], ["Ga", 0.1667, 0.1667, 0.1685], ["Ga", 0.3333, 0.5, 0.1685], ["Ga", 0.5, 0.8333, 0.1685], ["Ga", 0.5, 0.3333, 0.1685], ["Ga", 0.6667, 0.6667, 0.1685], ["Ga", 0.8333, 1.0, 0.1685], ["Ga", 0.6667, 0.1667, 0.1685], ["Ga", 0.8333, 0.5, 0.1685], ["Ga", 0.0, 0.8333, 0.1685], ["Ga", 1.0, 0.3333, 0.1685], ["N", 0.0, 0.5, 0.1823], ["N", 0.1667, 0.8333, 0.1823], ["N", 0.0, 0.0, 0.1823], ["N", 0.1667, 0.3333, 0.1823], ["N", 0.3333, 0.6667, 0.1823], ["N", 0.3333, 0.1667, 0.1823], ["N", 0.5, 0.5, 0.1823], ["N", 0.6667, 0.8333, 0.1823], ["N", 0.5, 0.0, 0.1823], ["N", 0.6667, 0.3333, 0.1823], ["N", 0.8333, 0.6667, 0.1823], ["N", 0.8333, 0.1667, 0.1823], ["Ga", 0.0, 0.5, 0.2246], ["Ga", 0.1667, 0.8333, 0.2246], ["Ga", 0.0, 0.0, 0.2246], ["Ga", 0.1667, 0.3333, 0.2246], ["Ga", 0.3333, 0.6667, 0.2246], ["Ga", 0.3333, 0.1667, 0.2246], ["Ga", 0.5, 0.5, 0.2246], ["Ga", 0.6667, 0.8333, 0.2246], ["Ga", 0.5, 0.0, 0.2246], ["Ga", 0.6667, 0.3333, 0.2246], ["Ga", 0.8333, 0.6667, 0.2246], ["Ga", 0.8333, 0.1667, 0.2246], ["N", 0.1667, 0.6667, 0.2385], ["N", 0.3333, 1.0, 0.2385], ["N", 0.1667, 0.1667, 0.2385], ["N", 0.3333, 0.5, 0.2385], ["N", 0.5, 0.8333, 0.2385], ["N", 0.5, 0.3333, 0.2385], ["N", 0.6667, 0.6667, 0.2385], ["N", 0.8333, 1.0, 0.2385], ["N", 0.6667, 0.1667, 0.2385], ["N", 0.8333, 0.5, 0.2385], ["N", 0.0, 0.8333, 0.2385], ["N", 1.0, 0.3333, 0.2385], ["H", 0.3333, 1.0, 0.2605], ["H", 0.1667, 0.1667, 0.2605], ["H", 0.3333, 0.5, 0.2605], ["H", 0.5, 0.8333, 0.2605], ["H", 0.6667, 0.6667, 0.2605], ["H", 0.6667, 0.1667, 0.2605], ["H", 0.8333, 0.5, 0.2605], ["H", 0.0, 0.8333, 0.2605], ["H", 1.0, 0.3333, 0.2605], ["O", 0.1594, 0.8157, 0.6448], ["N", 0.1069, 0.304, 0.6498], ["O", 0.8994, 0.6242, 0.7985], ["Ti", 0.7359, 0.5965, 0.7843], ["O", 0.0749, 0.4928, 0.7899], ["Ti", 0.0241, 0.668, 0.9366], ["O", 0.8532, 0.6578, 0.9627], ["O", 0.1822, 0.7942, 0.8178], ["Ta", 0.3557, 0.8693, 0.9342], ["O", 0.3416, 0.2162, 0.6459], ["O", 0.1745, 0.1308, 0.9032], ["O", 0.6596, 0.2494, 0.7458], ["Ta", 0.0074, 0.0058, 0.9198], ["O", 0.0091, 0.8261, 0.9168], ["Ta", 0.9936, 0.3584, 0.6725], ["O", 0.642, 0.1926, 0.8033], ["Ta", 0.8417, 0.7168, 0.8884], ["O", 0.8372, 0.7469, 0.7556], ["Ti", 0.5432, 0.7606, 0.7987], ["O", 0.5401, 0.2479, 0.8612], ["Ti", 0.0552, 0.1499, 0.7295], ["O", 0.8571, 0.8956, 0.8918], ["O", 0.6039, 0.931, 0.8176], ["O", 0.6236, 0.7845, 0.6452], ["O", 0.8021, 0.3214, 0.6975], ["N", 0.3509, 0.6714, 0.9578], ["O", 0.4717, 0.6307, 0.8549], ["Ti", 0.1611, 0.659, 0.6631], ["O", 0.2589, 0.574, 0.745], ["O", 0.3816, 0.5528, 0.9117], ["O", 0.6759, 0.7056, 0.8011], ["N", 0.6463, 0.0471, 0.706], ["O", 0.52, 0.0238, 0.6468], ["O", 0.0744, 0.0326, 0.7571], ["Ti", 0.0087, 0.8311, 0.6662], ["Ti", 0.5786, 0.2791, 0.7792], ["Ti", 0.967, 0.2928, 0.9385], ["O", 0.388, 0.4349, 0.683], ["N", 0.1391, 0.3622, 0.9554], ["O", 0.6547, 0.4983, 0.6944], ["Ta", 0.6356, 0.1586, 0.6731], ["O", 0.5203, 0.8598, 0.917], ["Ti", 0.974, 0.7405, 0.7294], ["N", 0.6558, 0.3577, 0.959], ["O", 0.1207, 0.0274, 0.8139], ["O", 0.2671, 0.0289, 0.8604], ["Ti", 0.7954, 0.1843, 0.73], ["Ti", 0.0748, 0.6592, 0.7912], ["O", 0.5491, 0.5527, 0.9623], ["Ta", 0.2014, 0.1643, 0.7853], ["O", 0.8662, 0.703, 0.6461], ["Ti", 0.6884, 0.404, 0.8465], ["O", 0.6365, 0.4255, 0.8083], ["N", 0.3646, 0.364, 0.8633], ["Ta", 0.3669, 0.2082, 0.8802], ["Ta", 0.6783, 0.0307, 0.9354], ["O", 0.5246, 0.2269, 0.6937], ["N", 0.118, 0.7418, 0.7544], ["Ti", 0.1328, 0.9024, 0.8381], ["Ti", 0.8036, 0.8978, 0.7628], ["O", 0.5352, 0.7222, 0.7013], ["Ti", 0.9686, 0.3635, 0.8627], ["Ti", 0.5468, 0.8642, 0.7232], ["O", 0.3683, 0.0165, 0.9134], ["Ti", 0.7077, 0.4108, 0.7209], ["O", 0.371, 0.8324, 0.7207], ["Ti", 0.2308, 0.5397, 0.932], ["N", 0.0437, 0.0024, 0.648], ["O", 0.664, 0.163, 0.9157], ["O", 0.1847, 0.6856, 0.9163], ["N", 0.8636, 0.4378, 0.8544], ["O", 0.9793, 0.2584, 0.7115], ["O", 0.1699, 0.2894, 0.7563], ["N", 0.0098, 0.5053, 0.6464], ["O", 0.874, 0.1996, 0.8387], ["O", 0.8086, 0.1804, 0.9643], ["Ta", 0.5081, 0.3687, 0.6703], ["O", 0.6343, 0.3199, 0.6456], ["O", 0.8898, 0.102, 0.9224], ["O", 0.1311, 0.5292, 0.6945], ["O", 0.8779, 0.5502, 0.7286], ["O", 0.8549, 0.5719, 0.9129], ["O", 0.815, 0.2055, 0.65], ["O", 0.9466, 0.845, 0.7026], ["O", 0.0181, 0.0079, 0.9598], ["O", 0.1019, 0.7393, 0.6962], ["O", 0.6346, 0.4545, 0.7561], ["O", 0.0048, 0.5146, 0.958], ["Ti", 0.5084, 0.1955, 0.9398], ["O", 0.8315, 0.1931, 0.7692], ["Ti", 0.2162, 0.4695, 0.7768], ["Ti", 0.3081, 0.4759, 0.836], ["N", 0.3657, 0.5958, 0.8011], ["O", 0.8539, 0.0239, 0.733], ["O", 0.2245, 0.3218, 0.808], ["O", 0.4839, 0.3116, 0.9126], ["N", 0.3282, 0.6563, 0.6492], ["Ti", 0.5036, 0.5365, 0.8812], ["Ta", 0.4781, 0.6355, 0.6652], ["Ta", 0.7622, 0.1068, 0.8069], ["O", 0.6693, 0.8526, 0.9596], ["O", 0.5421, 0.5176, 0.6413], ["O", 0.9694, 0.7806, 0.857], ["O", 0.1532, 0.4646, 0.8503], ["N", 0.6541, 0.6486, 0.9126], ["N", 0.5088, 0.0071, 0.9602], ["Ti", 0.5389, 0.6874, 0.9378], ["O", 0.8546, 0.0015, 0.7952], ["N", 0.6059, 0.8402, 0.7608], ["O", 0.1842, 0.8216, 0.9599], ["O", 0.1641, 0.1513, 0.7012], ["Ti", 0.2003, 0.6815, 0.726], ["Ti", 0.6974, 0.5271, 0.942], ["Ti", 0.1672, 0.1769, 0.6625], ["O", 0.3672, 0.1657, 0.9625], ["O", 0.0169, 0.3851, 0.9046], ["O", 0.3813, 0.1944, 0.7793], ["O", 0.6867, 0.5593, 0.8644]]}, "structure_after_r2scan": {"lattice_angstrom": [[9.567, 5.524, 0.0], [-9.567, 5.524, 0.0], [0.0, 0.0, 46.248]], "sites_fractional": [["Ga", 0.9971, 0.4992, 0.6064], ["Ga", 0.1646, 0.8311, 0.6056], ["Ga", 0.0011, 0.9971, 0.6077], ["Ga", 0.1585, 0.3312, 0.6084], ["Ga", 0.3326, 0.6656, 0.6077], ["Ga", 0.3337, 0.1696, 0.6056], ["Ga", 0.5046, 0.5002, 0.6022], ["Ga", 0.6628, 0.8285, 0.6068], ["Ga", 0.4996, 0.999, 0.6068], ["Ga", 0.6647, 0.3319, 0.6061], ["Ga", 0.8333, 0.668, 0.6068], ["Ga", 0.8303, 0.1686, 0.6088], ["N", 0.1668, 0.6649, 0.5924], ["N", 0.3328, 0.0008, 0.5937], ["N", 0.1653, 0.1682, 0.593], ["N", 0.3306, 0.4964, 0.5936], ["N", 0.4976, 0.8325, 0.5929], ["N", 0.4999, 0.331, 0.5911], ["N", 0.6707, 0.6693, 0.591], ["N", 0.8321, 0.0004, 0.5955], ["N", 0.6659, 0.1657, 0.5928], ["N", 0.8308, 0.4997, 0.5932], ["N", 0.0001, 0.8329, 0.5918], ["N", 0.9952, 0.3314, 0.5928], ["Ga", 0.1669, 0.6663, 0.5506], ["Ga", 0.3334, 0.0001, 0.5509], ["Ga", 0.1662, 0.1672, 0.5509], ["Ga", 0.3316, 0.4992, 0.5509], ["Ga", 0.4994, 0.833, 0.5508], ["Ga", 0.5002, 0.3325, 0.5496], ["Ga", 0.6685, 0.6681, 0.5497], ["Ga", 0.8334, 0.0005, 0.5518], ["Ga", 0.6671, 0.1666, 0.5508], ["Ga", 0.8331, 0.5004, 0.5508], ["Ga", 0.9999, 0.8334, 0.5503], ["Ga", 0.9993, 0.3328, 0.5508], ["N", 0.0, 0.5, 0.5367], ["N", 0.1667, 0.8333, 0.5367], ["N", 0.0, 0.0, 0.5367], ["N", 0.1667, 0.3333, 0.5367], ["N", 0.3333, 0.6667, 0.5367], ["N", 0.3333, 0.1667, 0.5367], ["N", 0.5, 0.5, 0.5367], ["N", 0.6667, 0.8333, 0.5367], ["N", 0.5, 0.0, 0.5367], ["N", 0.6667, 0.3333, 0.5367], ["N", 0.8333, 0.6667, 0.5367], ["N", 0.8333, 0.1667, 0.5367], ["Ga", 0.0, 0.5, 0.4944], ["Ga", 0.1667, 0.8333, 0.4944], ["Ga", 0.0, 0.0, 0.4944], ["Ga", 0.1667, 0.3333, 0.4944], ["Ga", 0.3333, 0.6667, 0.4944], ["Ga", 0.3333, 0.1667, 0.4944], ["Ga", 0.5, 0.5, 0.4944], ["Ga", 0.6667, 0.8333, 0.4944], ["Ga", 0.5, 0.0, 0.4944], ["Ga", 0.6667, 0.3333, 0.4944], ["Ga", 0.8333, 0.6667, 0.4944], ["Ga", 0.8333, 0.1667, 0.4944], ["N", 0.1667, 0.6667, 0.4805], ["N", 0.3333, 1.0, 0.4805], ["N", 0.1667, 0.1667, 0.4805], ["N", 0.3333, 0.5, 0.4805], ["N", 0.5, 0.8333, 0.4805], ["N", 0.5, 0.3333, 0.4805], ["N", 0.6667, 0.6667, 0.4805], ["N", 0.8333, 1.0, 0.4805], ["N", 0.6667, 0.1667, 0.4805], ["N", 0.8333, 0.5, 0.4805], ["N", 0.0, 0.8333, 0.4805], ["N", 1.0, 0.3333, 0.4805], ["Ga", 0.1667, 0.6667, 0.4382], ["Ga", 0.3333, 1.0, 0.4382], ["Ga", 0.1667, 0.1667, 0.4382], ["Ga", 0.3333, 0.5, 0.4382], ["Ga", 0.5, 0.8333, 0.4382], ["Ga", 0.5, 0.3333, 0.4382], ["Ga", 0.6667, 0.6667, 0.4382], ["Ga", 0.8333, 1.0, 0.4382], ["Ga", 0.6667, 0.1667, 0.4382], ["Ga", 0.8333, 0.5, 0.4382], ["Ga", 0.0, 0.8333, 0.4382], ["Ga", 1.0, 0.3333, 0.4382], ["N", 0.0, 0.5, 0.4244], ["N", 0.1667, 0.8333, 0.4244], ["N", 0.0, 0.0, 0.4244], ["N", 0.1667, 0.3333, 0.4244], ["N", 0.3333, 0.6667, 0.4244], ["N", 0.3333, 0.1667, 0.4244], ["N", 0.5, 0.5, 0.4244], ["N", 0.6667, 0.8333, 0.4244], ["N", 0.5, 0.0, 0.4244], ["N", 0.6667, 0.3333, 0.4244], ["N", 0.8333, 0.6667, 0.4244], ["N", 0.8333, 0.1667, 0.4244], ["Ga", 0.0, 0.5, 0.3821], ["Ga", 0.1667, 0.8333, 0.3821], ["Ga", 0.0, 0.0, 0.3821], ["Ga", 0.1667, 0.3333, 0.3821], ["Ga", 0.3333, 0.6667, 0.3821], ["Ga", 0.3333, 0.1667, 0.3821], ["Ga", 0.5, 0.5, 0.3821], ["Ga", 0.6667, 0.8333, 0.3821], ["Ga", 0.5, 0.0, 0.3821], ["Ga", 0.6667, 0.3333, 0.3821], ["Ga", 0.8333, 0.6667, 0.3821], ["Ga", 0.8333, 0.1667, 0.3821], ["N", 0.1667, 0.6667, 0.3682], ["N", 0.3333, 1.0, 0.3682], ["N", 0.1667, 0.1667, 0.3682], ["N", 0.3333, 0.5, 0.3682], ["N", 0.5, 0.8333, 0.3682], ["N", 0.5, 0.3333, 0.3682], ["N", 0.6667, 0.6667, 0.3682], ["N", 0.8333, 1.0, 0.3682], ["N", 0.6667, 0.1667, 0.3682], ["N", 0.8333, 0.5, 0.3682], ["N", 0.0, 0.8333, 0.3682], ["N", 1.0, 0.3333, 0.3682], ["H", 0.3333, 1.0, 0.3462], ["H", 0.1667, 0.1667, 0.3462], ["H", 0.3333, 0.5, 0.3462], ["H", 0.5, 0.8333, 0.3462], ["H", 0.6667, 0.6667, 0.3462], ["H", 0.6667, 0.1667, 0.3462], ["H", 0.8333, 0.5, 0.3462], ["H", 0.0, 0.8333, 0.3462], ["H", 1.0, 0.3333, 0.3462], ["Ga", 0.0004, 0.5007, 0.9996], ["Ga", 0.1706, 0.8339, 0.0001], ["Ga", 0.0029, 0.0009, 0.9991], ["Ga", 0.1647, 0.3355, 0.9965], ["Ga", 0.3359, 0.6671, 0.999], ["Ga", 0.336, 0.1677, 0.0008], ["Ga", 0.5031, 0.5023, 0.0018], ["Ga", 0.6685, 0.8351, 0.9999], ["Ga", 0.5005, 0.0002, 0.0006], ["Ga", 0.667, 0.335, 0.9997], ["Ga", 0.8369, 0.6672, 0.0021], ["Ga", 0.8299, 0.1674, 0.0031], ["N", 0.1683, 0.6657, 0.0136], ["N", 0.3333, 0.9988, 0.0145], ["N", 0.1679, 0.1706, 0.0123], ["N", 0.3325, 0.4982, 0.0129], ["N", 0.5016, 0.833, 0.0141], ["N", 0.5012, 0.3359, 0.0147], ["N", 0.6713, 0.6711, 0.0145], ["N", 0.8359, 0.0007, 0.0135], ["N", 0.6636, 0.1681, 0.015], ["N", 0.8352, 0.4989, 0.0146], ["N", 0.0045, 0.8357, 0.0136], ["N", 0.0005, 0.3348, 0.0137], ["Ga", 0.167, 0.6664, 0.0558], ["Ga", 0.3333, 0.9996, 0.0563], ["Ga", 0.1669, 0.1681, 0.0552], ["Ga", 0.3324, 0.4993, 0.0555], ["Ga", 0.5, 0.8331, 0.056], ["Ga", 0.5004, 0.3336, 0.0564], ["Ga", 0.6673, 0.6677, 0.0565], ["Ga", 0.8336, 0.9994, 0.056], ["Ga", 0.6655, 0.167, 0.0566], ["Ga", 0.8336, 0.499, 0.0563], ["Ga", 0.0012, 0.8341, 0.056], ["Ga", 0.0011, 0.3344, 0.0559], ["N", 0.0, 0.5, 0.07], ["N", 0.1667, 0.8333, 0.07], ["N", 0.0, 0.0, 0.07], ["N", 0.1667, 0.3333, 0.07], ["N", 0.3333, 0.6667, 0.07], ["N", 0.3333, 0.1667, 0.07], ["N", 0.5, 0.5, 0.07], ["N", 0.6667, 0.8333, 0.07], ["N", 0.5, 0.0, 0.07], ["N", 0.6667, 0.3333, 0.07], ["N", 0.8333, 0.6667, 0.07], ["N", 0.8333, 0.1667, 0.07], ["Ga", 0.0, 0.5, 0.1123], ["Ga", 0.1667, 0.8333, 0.1123], ["Ga", 0.0, 0.0, 0.1123], ["Ga", 0.1667, 0.3333, 0.1123], ["Ga", 0.3333, 0.6667, 0.1123], ["Ga", 0.3333, 0.1667, 0.1123], ["Ga", 0.5, 0.5, 0.1123], ["Ga", 0.6667, 0.8333, 0.1123], ["Ga", 0.5, 0.0, 0.1123], ["Ga", 0.6667, 0.3333, 0.1123], ["Ga", 0.8333, 0.6667, 0.1123], ["Ga", 0.8333, 0.1667, 0.1123], ["N", 0.1667, 0.6667, 0.1262], ["N", 0.3333, 1.0, 0.1262], ["N", 0.1667, 0.1667, 0.1262], ["N", 0.3333, 0.5, 0.1262], ["N", 0.5, 0.8333, 0.1262], ["N", 0.5, 0.3333, 0.1262], ["N", 0.6667, 0.6667, 0.1262], ["N", 0.8333, 1.0, 0.1262], ["N", 0.6667, 0.1667, 0.1262], ["N", 0.8333, 0.5, 0.1262], ["N", 0.0, 0.8333, 0.1262], ["N", 1.0, 0.3333, 0.1262], ["Ga", 0.1667, 0.6667, 0.1685], ["Ga", 0.3333, 1.0, 0.1685], ["Ga", 0.1667, 0.1667, 0.1685], ["Ga", 0.3333, 0.5, 0.1685], ["Ga", 0.5, 0.8333, 0.1685], ["Ga", 0.5, 0.3333, 0.1685], ["Ga", 0.6667, 0.6667, 0.1685], ["Ga", 0.8333, 1.0, 0.1685], ["Ga", 0.6667, 0.1667, 0.1685], ["Ga", 0.8333, 0.5, 0.1685], ["Ga", 0.0, 0.8333, 0.1685], ["Ga", 1.0, 0.3333, 0.1685], ["N", 0.0, 0.5, 0.1823], ["N", 0.1667, 0.8333, 0.1823], ["N", 0.0, 0.0, 0.1823], ["N", 0.1667, 0.3333, 0.1823], ["N", 0.3333, 0.6667, 0.1823], ["N", 0.3333, 0.1667, 0.1823], ["N", 0.5, 0.5, 0.1823], ["N", 0.6667, 0.8333, 0.1823], ["N", 0.5, 0.0, 0.1823], ["N", 0.6667, 0.3333, 0.1823], ["N", 0.8333, 0.6667, 0.1823], ["N", 0.8333, 0.1667, 0.1823], ["Ga", 0.0, 0.5, 0.2246], ["Ga", 0.1667, 0.8333, 0.2246], ["Ga", 0.0, 0.0, 0.2246], ["Ga", 0.1667, 0.3333, 0.2246], ["Ga", 0.3333, 0.6667, 0.2246], ["Ga", 0.3333, 0.1667, 0.2246], ["Ga", 0.5, 0.5, 0.2246], ["Ga", 0.6667, 0.8333, 0.2246], ["Ga", 0.5, 0.0, 0.2246], ["Ga", 0.6667, 0.3333, 0.2246], ["Ga", 0.8333, 0.6667, 0.2246], ["Ga", 0.8333, 0.1667, 0.2246], ["N", 0.1667, 0.6667, 0.2385], ["N", 0.3333, 1.0, 0.2385], ["N", 0.1667, 0.1667, 0.2385], ["N", 0.3333, 0.5, 0.2385], ["N", 0.5, 0.8333, 0.2385], ["N", 0.5, 0.3333, 0.2385], ["N", 0.6667, 0.6667, 0.2385], ["N", 0.8333, 1.0, 0.2385], ["N", 0.6667, 0.1667, 0.2385], ["N", 0.8333, 0.5, 0.2385], ["N", 0.0, 0.8333, 0.2385], ["N", 1.0, 0.3333, 0.2385], ["H", 0.3333, 1.0, 0.2605], ["H", 0.1667, 0.1667, 0.2605], ["H", 0.3333, 0.5, 0.2605], ["H", 0.5, 0.8333, 0.2605], ["H", 0.6667, 0.6667, 0.2605], ["H", 0.6667, 0.1667, 0.2605], ["H", 0.8333, 0.5, 0.2605], ["H", 0.0, 0.8333, 0.2605], ["H", 1.0, 0.3333, 0.2605], ["O", 0.1545, 0.805, 0.6455], ["N", 0.105, 0.2941, 0.6495], ["O", 0.8973, 0.6001, 0.7981], ["Ti", 0.7337, 0.5738, 0.7838], ["O", 0.0704, 0.4659, 0.7891], ["Ti", 0.0192, 0.6574, 0.9361], ["O", 0.847, 0.6482, 0.9624], ["O", 0.1772, 0.7648, 0.8191], ["Ta", 0.3491, 0.8586, 0.9334], ["O", 0.3403, 0.2085, 0.6457], ["O", 0.1673, 0.1124, 0.9029], ["O", 0.6644, 0.2363, 0.7454], ["Ta", 0.9999, 0.9895, 0.9194], ["O", 0.0033, 0.8113, 0.9162], ["Ta", 0.9923, 0.3481, 0.6729], ["O", 0.6244, 0.1512, 0.8011], ["Ta", 0.834, 0.6995, 0.8876], ["O", 0.8376, 0.7286, 0.7561], ["Ti", 0.5383, 0.734, 0.7982], ["O", 0.5296, 0.218, 0.8605], ["Ti", 0.0514, 0.1289, 0.7287], ["O", 0.8507, 0.8784, 0.8911], ["O", 0.5998, 0.8994, 0.8187], ["O", 0.6191, 0.7766, 0.6446], ["O", 0.8019, 0.3087, 0.6971], ["N", 0.346, 0.6639, 0.9578], ["O", 0.4567, 0.5993, 0.8559], ["Ti", 0.1598, 0.6494, 0.6644], ["O", 0.2625, 0.5536, 0.7443], ["O", 0.3739, 0.5362, 0.9125], ["O", 0.6665, 0.6742, 0.8013], ["N", 0.6471, 0.036, 0.7053], ["O", 0.519, 0.0163, 0.6466], ["O", 0.0733, 0.0107, 0.7553], ["Ti", 0.005, 0.8225, 0.6657], ["Ti", 0.5753, 0.2536, 0.7788], ["Ti", 0.9619, 0.2758, 0.9379], ["O", 0.3879, 0.4267, 0.6824], ["N", 0.1339, 0.3516, 0.9554], ["O", 0.6541, 0.4883, 0.6949], ["Ta", 0.6359, 0.1482, 0.6731], ["O", 0.5132, 0.8499, 0.9163], ["Ti", 0.9785, 0.7274, 0.7298], ["N", 0.6531, 0.3462, 0.9589], ["O", 0.1185, 0.9987, 0.812], ["O", 0.2554, 0.0005, 0.8608], ["Ti", 0.7952, 0.1683, 0.7301], ["Ti", 0.0717, 0.6329, 0.7918], ["O", 0.5445, 0.5412, 0.9623], ["Ta", 0.1986, 0.1403, 0.7843], ["O", 0.8618, 0.6941, 0.646], ["Ti", 0.6779, 0.3819, 0.8473], ["O", 0.6387, 0.3978, 0.8079], ["N", 0.3548, 0.3357, 0.8632], ["Ta", 0.3609, 0.1802, 0.8802], ["Ta", 0.6719, 0.0176, 0.9343], ["O", 0.525, 0.2176, 0.6937], ["N", 0.1187, 0.7221, 0.7555], ["Ti", 0.1251, 0.875, 0.8375], ["Ti", 0.8021, 0.8782, 0.762], ["O", 0.5362, 0.7117, 0.7009], ["Ti", 0.9567, 0.3373, 0.8624], ["Ti", 0.5491, 0.8523, 0.7234], ["O", 0.3632, 0.0063, 0.9126], ["Ti", 0.7074, 0.3979, 0.7208], ["O", 0.3746, 0.8213, 0.723], ["Ti", 0.2258, 0.5298, 0.9326], ["N", 0.0399, 0.9932, 0.6477], ["O", 0.6597, 0.1507, 0.9147], ["O", 0.1803, 0.6755, 0.9162], ["N", 0.8525, 0.4126, 0.8543], ["O", 0.9774, 0.2419, 0.7111], ["O", 0.1641, 0.2654, 0.7558], ["N", 0.008, 0.4969, 0.6472], ["O", 0.8604, 0.1737, 0.8385], ["O", 0.8048, 0.1678, 0.9636], ["Ta", 0.5095, 0.3604, 0.6705], ["O", 0.6341, 0.3136, 0.6456], ["O", 0.8816, 0.0858, 0.9214], ["O", 0.1302, 0.5147, 0.6946], ["O", 0.8791, 0.5378, 0.7278], ["O", 0.8482, 0.5574, 0.913], ["O", 0.8141, 0.1968, 0.6496], ["O", 0.9495, 0.8311, 0.7028], ["O", 0.01, 0.995, 0.9595], ["O", 0.1101, 0.7287, 0.6981], ["O", 0.6314, 0.4358, 0.7556], ["O", 0.0033, 0.5092, 0.9583], ["Ti", 0.505, 0.186, 0.94], ["O", 0.8258, 0.1675, 0.7693], ["Ti", 0.2134, 0.4467, 0.7759], ["Ti", 0.2981, 0.4473, 0.8361], ["N", 0.3609, 0.5701, 0.8012], ["O", 0.8498, 0.0044, 0.7321], ["O", 0.2213, 0.297, 0.8074], ["O", 0.4811, 0.2969, 0.9116], ["N", 0.3257, 0.6483, 0.6494], ["Ti", 0.4906, 0.507, 0.8821], ["Ta", 0.4768, 0.6268, 0.6649], ["Ta", 0.7522, 0.0758, 0.8066], ["O", 0.6613, 0.8405, 0.9591], ["O", 0.5437, 0.5109, 0.6413], ["O", 0.958, 0.7555, 0.856], ["O", 0.1403, 0.4352, 0.8494], ["N", 0.6467, 0.6324, 0.9126], ["N", 0.5036, 0.9986, 0.9595], ["Ti", 0.533, 0.6713, 0.9375], ["O", 0.8523, 0.9767, 0.7949], ["N", 0.605, 0.8211, 0.7607], ["O", 0.1808, 0.8142, 0.9596], ["O", 0.1647, 0.1371, 0.7003], ["Ti", 0.2043, 0.667, 0.7274], ["Ti", 0.6936, 0.5159, 0.9419], ["Ti", 0.1659, 0.1681, 0.6621], ["O", 0.3638, 0.1589, 0.9624], ["O", 0.0078, 0.3695, 0.9043], ["O", 0.3783, 0.172, 0.7777], ["O", 0.6765, 0.5364, 0.865]]}, "definitions": "The barrier for holes is the channel's valence edge less the insulator's, and that for electrons is the insulator's conduction edge less the channel's. By our own rule, the glass's valence edge passes over one filled level for every 20 anions, which in oxides usually puts it 0.2 to 0.7 eV under the highest, and with nitrogen can put it further. Its conduction edge passes over up to as many empty levels that are spread over fewer than ten atoms.", "run_times": ["r²SCAN and HSE06 on the channel's crystal (4 atoms): 11 s on 16 vCPUs (Intel Xeon).", "melt, quench and vibrations of the glass with PET-MAD, 6 runs (109 atoms): 1,966 to 2,389 s each on 4 vCPUs (AMD EPYC).", "r²SCAN relaxation of the glass in the DFT code, 6 runs (109 atoms): 270 to 823 s each on 16 vCPUs (AMD EPYC).", "levels of the glass in the DFT code, once with HSE06 and twice with dielectric-dependent PBE0, 6 runs (109 atoms): 324 to 640 s each on 16 vCPUs (AMD EPYC, Intel Xeon).", "melt and quench of the insulator on the channel with PET-MAD, 10 runs (286 atoms): 1,251 to 1,834 s each on 16 vCPUs (AMD EPYC).", "r²SCAN relaxation of the stack in the DFT code, 10 runs (376 atoms): 429 to 1,121 s each on 16 vCPUs (AMD EPYC)."]}